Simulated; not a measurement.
{"property": "adsorption energy", "adsorbate": "HCl", "adsorbate_name": "hydrogen chloride", "adsorbate_formula": "HCl", "surface": "bare α-Al₂O₃(0001)", "series": ["Adsorption of the hydrides of Si, P, S and Cl on bare α-Al₂O₃(0001), changing the element", "Adsorption of the hydrogen halides on bare α-Al₂O₃(0001), changing the halogen", "Adsorption of chlorinating gases on bare α-Al₂O₃(0001), changing the gas", "Adsorption of HCl on bare oxides, changing the oxide", "Adsorption of HCl on bare Al₂O₃, changing its form and face", "Adsorption of HCl on α-Al₂O₃(0001), changing how the surface is ended"], "definition": "The energy of the slab with one adsorbate, less those of the relaxed clean slab and the free adsorbate, so that a negative one means binding. It has no zero-point, thermal or spin–orbit term.", "method": "Plane-wave PAW DFT, with a dipole correction and Gaussian smearing of 0.01 eV, extrapolated to none. r²SCAN+rVV10 relaxed the slabs at a cutoff of 570 eV with the Γ point. rev-vdW-DF2, RPBE-D3, HSE06-D3 and ωB97M-V are self-consistent single points on those structures, at 510 eV (570 for ωB97M-V). D3 is the dftd3 library's, with zero damping for RPBE and Becke–Johnson damping for HSE06. The free adsorbate is in a box, at Γ. The DFT code's cutoffs are the middle of a smooth edge, and its single points have its search for lower electronic states. The slab's runs have no spin, and that with the adsorbate was tested for a magnetic state.", "slab": "The slab was cut from the bulk crystal, with 4 Al–O₃–Al layers, of which the lowest is held. Its back is bare and relaxed. Its cell has 56 Al and 84 O, and one adsorbate on one side, which is 0.73 per nm².", "search": "The learned potential PET-MAD with D3 proposed poses from 80 starts and 24 further moves, and a second search proposed other sites for a product. DFT took a few steps in 14 trials, and went on to relax 9. The search was for the whole molecule, and didn't look for its reactions, whose products may lie much lower. Starts were put in contact, so a barrier may lie between the gas and a structure here.", "known_errors": "Against 25 measured energies of small molecules on bare MgO, TiO₂ and ZnO, r²SCAN+rVV10 passed our check. It missed them by 0.12 eV on average (20% of their mean), always binding too strongly, and changes between like cases by 0.08 eV (23%). The other methods' errors in the energies were 9% in rev-vdW-DF2, 17% in RPBE-D3, 24% in HSE06-D3 and 19% in ωB97M-V. None of those adsorbates split or took the slab's atoms, so this case counts as unchecked. In 76 adsorptions of molecules on silicon and, less often, its oxide and nitride, mostly weak ones, the mean differences from our values corrected to CCSD(T) were 8% (0.05 eV) for r²SCAN+rVV10, 10% for rev-vdW-DF2, 12% for ωB97M-V, 15% for RPBE-D3 and 17% for HSE06-D3. In 70 random cases, two searches that were at least as thorough as this one differed by over 0.05 eV in five (by up to 1.2 eV, or about 50%), and in a sixth only one of them found a minimum with the molecule whole. So a lower structure is missed in a few per cent or more. In 25 cases, 1.3 to 2 times the area moved the energy by 0.02 eV on average (1%), and 0.19 at most. In 27 cases on nine crystalline faces, a slab half as thick again moved it by 0.01 eV on average (1%) and 0.08 at most, but on rutile TiO₂(110) the thickness moved it by up to 0.3 eV (12%).", "outcome": "No start stayed whole when DFT relaxed it, even one that began with no bond to the surface, so there is no value for the whole adsorbate. The rest is for the lowest product of those starts or of the same at other sites, which needn't be the lowest that there is.", "energy_of_that_product_eV": {"r²SCAN+rVV10": -2.25, "rev-vdW-DF2": -2.08, "RPBE-D3": -2.14, "HSE06-D3": -2.26, "ωB97M-V": -2.2}, "agreement": "The 5 functionals agree on the sign. They span 0.18 eV, or 8% of r²SCAN+rVV10's value.", "in_r²SCAN+rVV10": {"geometry": {"about": "A bond here is a distance within 0.4 Å of the sum of two covalent radii, or 0.3 Å with H.", "binding": "It is split into Cl (bonded to the surface's Al) and H (bonded to the surface's O). Within the adsorbate 1 Cl–H bond opened.", "bonds_to_the_surface": {"adsorbate Cl to surface Al (which had bonds to 3 O)": {"ang": [2.12], "bond_index_ICOBI": [0.87]}, "adsorbate H to surface O (which had bonds to 3 Al)": {"ang": [0.97], "bond_index_ICOBI": [0.77]}}, "height_of_its_lowest_Cl_over_the_outermost_Al_and_O_ang": 2.75, "largest_move_in_the_slab_but_for_H_ang": {"Al": 0.58}, "shortest_distance_to_its_periodic_images_ang": 10.92}, "rVV10's_term_within_the_whole_eV": -0.11, "bader_charges_e": {"net_on_the_adsorbate's_atoms": -0.23, "at_its_closest_bonds_before_and_after": {"adsorbate Cl": [-0.29, -0.85], "surface Al (which had bonds to 3 O)": [2.55, 2.56], "adsorbate H": [0.29, 0.62], "surface O (which had bonds to 3 Al)": [-1.71, -1.52]}}, "dipole_of_the_free_adsorbate_debye": 1.12, "shift_of_the_vacuum_level_on_adsorption_eV": 0.66, "other_relaxed_structures": [{"binding": "It is split into Cl (bonded to the surface's Al) and H (bonded to the surface's O). Within the adsorbate 1 Cl–H bond opened. Within the slab 3 Al–O bonds formed.", "energy_from_the_same_zero_eV": -2.12}], "structure": {"about": "In Å, from the slab's nearest atom, with z along the outward normal.", "cell_ang": [[12.576, 0.0, 0.0], [-6.288, 10.891, 0.0], [0.0, 0.0, 24.0]], "adsorbate": ["Cl -1.44 0.49 2.71", "H 0.43 -0.42 0.76"], "nearest_atoms_of_the_slab": ["O 0.00 0.00 0.00", "Al -1.66 0.62 0.60", "O 1.65 -2.02 -0.12", "Al 0.27 -1.57 -1.34", "Al 1.18 1.12 -0.98", "O -0.87 -2.43 -0.11", "O 2.67 0.65 -0.10", "Al 3.01 -1.00 -0.21", "O 1.46 -0.39 -2.21", "O 0.79 2.60 -0.08", "O -2.77 -0.47 -0.13", "O -1.79 2.18 -0.12", "O -1.28 -1.07 -2.26", "O -0.20 1.53 -2.22", "Al -2.40 -2.00 -0.95", "Al -0.62 -4.10 0.07"]}}, "orbital_levels_from_the_vacuum_eV": {"about": "A thin slab's edges differ from a thick crystal's, and may be those of either face. An empty level within 1.2 eV of the vacuum is left out.", "r²SCAN+rVV10": {"clean_slab_over_the_whole_zone": {"highest_filled": -6.63, "lowest_empty": -1.29}, "free_adsorbate": {"highest_filled": -8.34}, "with_the_adsorbate_on_the_mesh": {"highest_filled": -7.07, "lowest_empty": -1.9, "shares_of_those_on_the_adsorbate": [0.1, 0.01]}}, "HSE06": {"clean_slab_over_the_whole_zone": {"highest_filled": -7.37}, "free_adsorbate": {"highest_filled": -9.09}, "with_the_adsorbate_on_the_mesh": {"highest_filled": -7.85, "lowest_empty": -1.82, "shares_of_those_on_the_adsorbate": [0.17, 0.01]}}}, "runs_below": "They are those on the slab with its adsorbate, and any that ran out of memory. The references' had like inputs, and are left out with their warnings. The first steps were stopped after six on purpose, which the DFT code can call a failure.", "run_times": ["search for poses with the learned potential PET-MAD-S 1.6.0 and D3 (142 atoms): 1,249 s on 16 vCPUs (AMD EPYC).", "r²SCAN+rVV10 first steps from several poses in the DFT code, 4 runs (142 atoms): 72 to 266 s each on 8 vCPUs (AMD EPYC).", "r²SCAN+rVV10 relaxation, 9 runs (142 atoms): 72 to 234 s each on 8 vCPUs (AMD EPYC).", "relaxations with a learned potential, and not DFT (142 atoms): 22 s on one shared H100.", "r²SCAN+rVV10 single point, 2 runs (142 atoms): 119 to 128 s each on 8 vCPUs (AMD EPYC).", "rev-vdW-DF2 and RPBE single points (142 atoms): 37 s on 8 vCPUs (AMD EPYC).", "HSE06 single point (142 atoms): 14 s on one H200.", "ωB97M-V single point (142 atoms): 23 s on one H200."]}